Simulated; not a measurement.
{"formula": "Mg2Rh3Sn2", "space_group": "R-3m", "property": "Bader charges", "method": {"name": "r²SCAN, with Bader's analysis of the density", "program": "our DFT code", "known_error": "In our tests on over 100 crystals, our DFT code's and VASP's mean charges of an element differed by 0.01 e in the median, and by about 0.3 e at most, in perchlorates, where our DFT code's match a calculation with all the electrons."}, "notes": ["Sites are numbered by element in the order of the structure's list, and are given only where an element's atoms differ by 0.05 e or more.", "A Bader charge is not an oxidation state: in a salt it's usually smaller, and in an alloy it also counts how the atoms share the space.", "Our own script averages the atoms' charges, and gives any maximum of the density on a bond between two like atoms of a non-metal or metalloid to those atoms.", "Electrons between the atoms, as in an electride, count as an atom's unless the density has a maximum there.", "The values leave out spin–orbit coupling."], "caution": "The crystal's structure or ground state is in some doubt; see the notes after the results.", "structure": {"cell": {"a": 4.49, "c": 21.172}, "sites": [["Mg", "6c", 0, 0, 0.1309], ["Rh", "3a", 0, 0, 0], ["Rh", "6c", 0, 0, 0.2609], ["Sn", "6c", 0, 0, 0.3894]], "relaxed_in": "r²SCAN", "starting_structure": "a calculated one from the Alexandria database"}, "values": {"mean_charges_e": {"Mg": 1.55, "Rh": -1.31, "Sn": 0.41}, "charges_of_unlike_sites_e": {"Rh1": -0.67, "Rh2": -1.63}, "mean_basin_volumes_Å3": {"Mg": 6.5, "Rh": 23.7, "Sn": 19.6}}, "ground_state": {"method": "r²SCAN", "program": "our DFT code", "energy_above_hull_meV_per_atom": 65, "magnetic_order": "none"}, "notes_on_the_results": {"notes": ["The remaining notes are on the crystal's structure and ground state.", "The crystal lies 65 meV per atom above another structure of this formula, one from OQMD in space group R3m."]}, "run_times": {"this_property": ["Our DFT code, r²SCAN single point with Bader charges (7 atoms, 864 k-points): 35 s on 4 vCPUs (Intel Xeon)."]}}